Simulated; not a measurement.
{"film": "amorphous Ga–Zn oxide (Ga:Zn = 1:2)", "defect": "an oxygen vacancy", "method": "Plane-wave PAW DFT in VASP 6.6.1, with the potentials In_d, Ga_d_GW, Zn, O and H, at 450 eV, in a periodic amorphous cell of about 72 metal atoms, made self-consistent at the one k-point (¼, ¼, ¼). Each run begins with a rough one in PBEsol, which in a charged cell gives a BRMIX warning, as it starts from neutral atoms. Every run is a single point at a structure that r²SCAN relaxed in our DFT code, in a cell that a learned potential had quenched. A defect's structure is a minimum from a search about one site. It needn't be the lowest there, nor its charge the stable one. The cell has one defect for about 100 O, and a uniform background cancels any charge. Its O are matched to the perfect film's by the least movement, which also names any vacant site, and a distance from the defect is from the nearest of that site and its H. The O K edge is the absorption of X-rays by one O's 1s electron, in the dipole approximation, as the mean of three polarisations. The cell is made self-consistent, without spin, with a whole 1s electron or half of one taken from that O and from the cell, in the meta-GGA r²SCAN or LAK. With that density held, the empty levels are found at four special k-points. A line's energy is its level, plus the cost in total energy of the whole hole in the same functional, plus one constant for each method, which puts crystalline ZnO's highest peak at 537.6 eV, the median of seven published spectra, which span 1.1 eV. Lines are Gaussians, 1 eV wide at half height, and there are no vibrations or excitations of a second electron. Everything is for 528 to 548 eV. The edge is where the cross-section first reaches 0.25 Mb, the mean energy is weighted by it, and a peak is a maximum that stands out by 3% of the highest. An initial-state shift is the depth of r²SCAN's 1s level with no hole, less the mean in the perfect cell. For that, the levels of the half of the atoms that lie furthest from the defect are aligned with the perfect cell's. The O is the hydroxyl's, or at a vacancy the one within 4 Å whose level the vacancy changes most, up or down. It's compared with the O at the same site of the perfect film. A film's spectrum would be the mean over all its O. In, Ga and Zn count as bonded to O within 2.65, 2.35 and 2.5 Å, and to H within 2.45, 2.2 and 2.25, and H to O within 1.3.", "film's_making": "The film is modelled by 7 cubic, periodic and stoichiometric cells of 156 atoms, with no surface and no hydrogen of their own. A learned potential cooled each from a melt, at 30 K/ps from 1,900 to 700 K, at no pressure. Most compositions were cooled more slowly, but those like this one then tend to crystallise. 1 more of this film's cells was dropped for beginning to crystallise. r²SCAN relaxed the cells to zero pressure, though a cube keeps a shear stress of about 1 GPa, and aged them: it put a vacancy (neutral, and +2) or a proton at each O, or a hydride beside each metal atom, relaxed, undid that and relaxed again, and kept any form that was over 0.04 eV lower with no O–O or metal–metal bond. A wider search can still find lower ones. A sputtered or ALD film isn't made so, and its structure may differ.", "known_errors": "At three sites in r²SCAN with a whole hole, a 3×3×3 mesh in place of the four k-points changed the cross-section by 1% on average, and moved the edge and peaks by at most 0.1 eV, though a faint peak can come or go. No larger cell was tried, and no second code has repeated a spectrum.", "lab_check": "Six measured peaks of crystalline β-Ga₂O₃, In₂O₃ and Mg(OH)₂ were compared with our nearest ones. On the scale that we had fixed beforehand, from the highest peaks of ZnO and MgO, r²SCAN's with a whole hole were 1.0 eV off on average, or 30% of the peaks' spacing, which misses our bar of 15%. That matched different peaks of MgO, so after seeing the spectra we set the scale here on ZnO alone. On it the miss is 0.5 eV (15%) with a whole hole in either functional, which is no fresh test. Half a hole does as well on the oxides, but gives no separate first peak in the hydroxide. The heights weren't checked, and we found no measured spectrum of a film like these or of a defect.", "series": "O K edges: oxygen vacancies in amorphous Ga–Zn oxide (Ga:Zn = 1:2)", "cell": {"name": "cell 6, site 73", "atoms_with_no_defect": "Ga24 Zn48 O84", "side_Å": 12.54, "film's_density_g/cm³": 5.14}, "charge": "0", "metals_about_the_vacant_site_in_the_perfect_film": "GaZn2", "atoms_within_4_Å_of_the_defect_or_described_below,_by_their_numbers_in_this_cell,_xyz_in_Å": "the vacant site: 0.00 0.00 0.00; Zn 46: 1.47 -0.44 0.28; Zn 50: -0.32 0.88 -1.28; Ga 17: -1.12 -0.56 1.03; O 105: -2.63 -1.00 0.06; O 138: -1.70 0.84 2.14; O 99: 1.08 2.05 -1.83; O 76: -1.44 2.52 -0.65; O 95: -1.28 0.09 -2.76; O 147: -1.00 -1.98 2.18; O 148: 2.83 1.08 1.05; O 121: 2.14 -1.64 1.91; Zn 44: -2.66 -0.86 -1.83; Zn 66: -1.62 2.64 1.29; O 77: 3.10 -1.28 -0.52; Zn 53: 0.00 1.39 3.19; Zn 47: 0.29 3.48 -0.64; O 143: 0.06 2.97 2.19; Zn 58: 0.73 -2.50 2.89; Zn 41: 2.91 -0.10 2.70", "O": "atom 121", "is": "the most changed O within 4 Å", "neighbours_(and_how_many_O_each_metal_has)": "Zn at 1.89 Å (4 O), Zn at 1.92 Å (4 O), Zn at 2.00 Å (4 O), Zn at 2.13 Å (3 O)", "from_the_defect_Å": 3.31, "in_the_perfect_film": "Zn at 1.86 Å (4 O), Zn at 1.88 Å (4 O), Zn at 1.91 Å (4 O)", "moved_from_there_Å": 0.68, "initial-state_shift_in_r²SCAN_eV": 0.05, "of_which_the_change_from_the_perfect_film_eV": 0.73, "absorption_in_the_perfect_film": {"cross-section_in_Mb_at_every_0.5_eV_from_528_eV": {"r²SCAN, whole hole": "0.00 0.00 0.00 0.00 0.00 0.03 0.08 0.20 0.39 0.58 0.67 0.72 0.74 0.79 0.88 0.98 0.94 0.89 0.79 0.67 0.67 0.67 0.57 0.49 0.46 0.46 0.43 0.38 0.34 0.31 0.31 0.32 0.35 0.39 0.40 0.42 0.43 0.44 0.45 0.46 0.44", "r²SCAN, half a hole": "0.00 0.00 0.00 0.00 0.02 0.06 0.15 0.27 0.41 0.51 0.58 0.60 0.65 0.75 0.92 1.04 1.11 1.08 0.90 0.85 0.96 0.90 0.73 0.62 0.60 0.60 0.56 0.49 0.44 0.40 0.37 0.39 0.42 0.44 0.45 0.45 0.48 0.50 0.51 0.50 0.48", "LAK, whole hole": "0.00 0.00 0.00 0.00 0.01 0.03 0.10 0.25 0.46 0.61 0.69 0.70 0.70 0.76 0.88 0.96 0.89 0.85 0.76 0.65 0.66 0.63 0.53 0.47 0.45 0.45 0.41 0.35 0.31 0.31 0.31 0.32 0.35 0.38 0.39 0.41 0.43 0.44 0.44 0.44 0.42"}, "peaks_in_eV_(and_Mb)": {"r²SCAN, whole hole": "535.6 (0.99), 538.2 (0.69)", "r²SCAN, half a hole": "536.2 (1.12), 538.1 (0.97)", "LAK, whole hole": "535.5 (0.96)"}, "edge_eV": {"r²SCAN, whole hole": 531.65, "r²SCAN, half a hole": 531.41, "LAK, whole hole": 531.51}, "mean_energy_eV": {"r²SCAN, whole hole": 538.63, "r²SCAN, half a hole": 538.84, "LAK, whole hole": 538.54}}, "absorption_with_the_defect": {"cross-section_in_Mb_at_every_0.5_eV_from_528_eV": {"r²SCAN, whole hole": "0.00 0.00 0.00 0.00 0.00 0.01 0.04 0.11 0.27 0.54 0.76 0.82 0.83 0.86 0.89 0.88 0.85 0.79 0.75 0.72 0.66 0.60 0.54 0.52 0.58 0.61 0.59 0.56 0.51 0.44 0.40 0.38 0.37 0.37 0.37 0.37 0.41 0.43 0.40 0.38 0.39", "r²SCAN, half a hole": "0.00 0.00 0.00 0.00 0.00 0.03 0.08 0.19 0.36 0.57 0.71 0.75 0.75 0.82 0.94 0.99 0.98 0.92 0.88 0.87 0.85 0.77 0.67 0.68 0.76 0.75 0.70 0.67 0.61 0.54 0.51 0.48 0.45 0.43 0.43 0.47 0.50 0.47 0.45 0.45 0.46", "LAK, whole hole": "0.00 0.00 0.00 0.00 0.00 0.01 0.06 0.14 0.33 0.62 0.80 0.82 0.84 0.85 0.83 0.82 0.79 0.75 0.71 0.66 0.60 0.55 0.52 0.51 0.59 0.61 0.57 0.53 0.47 0.41 0.38 0.37 0.37 0.36 0.36 0.36 0.40 0.42 0.39 0.38 0.39"}, "peaks_in_eV_(and_Mb)": {"r²SCAN, whole hole": "535.2 (0.89), 540.4 (0.61), 546.3 (0.43)", "r²SCAN, half a hole": "535.6 (0.99), 540.2 (0.77), 545.9 (0.50)", "LAK, whole hole": "534.4 (0.85), 540.3 (0.61), 546.3 (0.42)"}, "edge_eV": {"r²SCAN, whole hole": 531.96, "r²SCAN, half a hole": 531.7, "LAK, whole hole": 531.83}, "mean_energy_eV": {"r²SCAN, whole hole": 538.74, "r²SCAN, half a hole": 538.96, "LAK, whole hole": 538.66}}, "change_from_the_perfect_film_eV": {"edge": {"r²SCAN, whole hole": 0.31, "r²SCAN, half a hole": 0.29, "LAK, whole hole": 0.32}, "mean energy": {"r²SCAN, whole hole": 0.11, "r²SCAN, half a hole": 0.12, "LAK, whole hole": 0.11}}, "run_times": ["r²SCAN ground state, with core levels and field gradients, in VASP, 2 runs (155 to 156 atoms): 465 to 522 s each on 16 vCPUs (AMD EPYC, Intel Xeon).", "r²SCAN single point with a core hole, and its absorption at that density, in VASP, 2 runs (155 to 156 atoms): 1,563 to 1,569 s each on 16 vCPUs (AMD EPYC, Intel Xeon).", "r²SCAN single point with half a core hole, and its absorption at that density, in VASP, 2 runs (155 to 156 atoms): 1,562 to 1,563 s each on 16 vCPUs (AMD EPYC).", "LAK single point with a core hole, and its absorption at that density, in VASP, 2 runs (155 to 156 atoms): 1,572 to 1,634 s each on 16 vCPUs (AMD EPYC, Intel Xeon).", "LAK ground state, with core levels and field gradients, in VASP, 2 runs (155 to 156 atoms): 524 to 619 s each on 16 vCPUs (AMD EPYC)."]}